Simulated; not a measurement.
{"formula": "NdScO3", "space_group": "Pnma", "property": "the band gap in LAK, TASK, mTASK or HLE17, semilocal stand-ins for a hybrid", "method": {"name": "a meta-GGA made for gaps, starting from the crystal as relaxed in r²SCAN", "program": "VASP 6.6.1", "settings": {"functional": "HLE17"}, "run_in": "HLE17", "in_general": "Each meta-GGA is self-consistent on the ground state's structure and magnetic order, without spin–orbit coupling. In our tests against measured gaps, mean errors for s–p semiconductors and wide-gap insulators were: TASK +0.1 and −0.5 eV, mTASK +0.4 and +0.5, LAK −0.2 and −2.4, HLE17 −0.3 and −1.7, and r²SCAN −0.6 and −2.5. All were low for oxides with empty d shells, and TASK averaged −0.7 in oxides and fluorides. VASP gives the levels, and our own scripts find the band edges. Any check in GPAW calls Libxc through a wrapper of our own for LAK and HLE17, and makes some of its PAW files afresh.", "caveats": ["HLE17's authors scaled its exchange and correlation empirically, partly to match semiconductors' measured band gaps, and this crystal may have been among those used.", "Our PAW files hold the 4f electrons of Nd in the core, as those of a trivalent ion, so its 4f moments and levels are left out unless a method treats that shell by name."]}, "values": {"band_gap_in_HLE17_in_eV": 4.67, "excess_of_the_least_direct_gap_over_the_band_gap_in_HLE17_in_eV": 0}, "structure": {"cell": {"a": 5.8, "b": 8.02, "c": 5.579}, "sites": [["Nd", "4c", 0.0562, 0.25, 0.4844], ["Sc", "4a", 0, 0, 0], ["O", "4c", 0.4602, 0.25, 0.6081], ["O", "8d", 0.2002, 0.5572, 0.6991]], "relaxed_in": "r²SCAN", "starting_structure": "a measured one from the Crystallography Open Database"}, "notes_on_the_results": {"notes": ["Band gap in HLE17, by VASP, on the structure that r²SCAN gave: 4.67 eV, direct, at Γ.", "Band gap in r²SCAN itself, by our DFT code in the ground state: 4.92 eV, direct, at Γ."]}, "run_times": {"this_calculation": ["VASP, HLE17 ground state and band-edge search (20 atoms, 36 k-points): 10 min on 16 vCPUs (AMD EPYC)."]}}